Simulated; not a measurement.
{"material": "amorphous SiTiO₄ on Si", "family": "amorphous insulators on silicon, germanium and other cubic channels", "design": {"channel": "Si", "host": "Si", "guest": "Ti", "share": 0.5, "nitrogen": 0}, "what": "one cell of amorphous SiTiO₄", "formula": "Ti18O72Si18", "method": "Quenched from the melt with the learned potential PET-MAD, which also gave the vibrations, and relaxed with its cell in r²SCAN (our DFT code). The gap with vibrations is from one snapshot, so its difference from the gap at rest is noisy. A gap is at Γ. It passes over one filled level for every 20 anions, and up to as many empty ones that are spread over fewer than ten atoms. The optical permittivity is from r²SCAN in VASP.", "check_against_measurements": {"summary": "This method failed its check, against internal photoemission from one group on 12 channels and photoemission from seven groups on silicon. Between channels, a change in the insulator's conduction edge over the channel's valence edge was 0.68 eV off (root mean square), where 0.5 was allowed and predicting no change gives 0.70. A change of insulator was 0.69 eV off for electrons, against 0.64, and 0.87 for holes, against 0.92. Without silica, both were about twice as far off as predicting no change. Against internal photoemission, the conduction edges of insulators other than silica lay 0.5 eV too low on silicon, on average, and 0.5 eV too high on germanium. Barriers for holes were 0.7 eV too high on average, and Al₂O₃'s and HfO₂'s on silicon 0.9 to 2.3 eV too high. Nine of the alloy channels weren't compared, SiGe among them. The channel's gap, which the barrier for electrons subtracts, is unchecked, as are the density, the permittivity and the bonds.", "properties": {}}, "caveats": ["By our own rule, a cell is partly crystallised if its cations' strongest Bragg peak is over half a perfect crystal's. Glassy ones have 0.15 to 0.4 of it, and some lie between.", "The hybrid's gaps of these glasses can miss those of real films by about 2 eV either way. Silica's is 9.9 eV against a measured 8.9 (Afanas'ev and Stesmans, 2000)."], "quench_ps": 13.8, "partly_crystallised": false, "density_g_cm3": 2.479, "optical_permittivity_zz": 2.918, "gap_ev": {"r2scan": 3.871, "hse06": 5.106, "dielectric_dependent_pbe0": 6.811, "dielectric_dependent_pbe0_with_vibrations": 6.467}, "cations": {"Si": {"anions_around": 4.0, "median_bond_angstrom": 1.625}, "Ti": {"anions_around": 4.667, "median_bond_angstrom": 1.842}}, "largest_force_left_ev_angstrom": 0.03, "structure_from_learned_potential": {"lattice_angstrom": [[11.846, 0.0, 0.0], [0.0, 11.846, 0.0], [0.0, 0.0, 11.846]], "sites_fractional": [["O", 0.8523, 0.8368, 0.8621], ["O", 0.6842, 0.402, 0.9869], ["O", 0.6611, 0.2212, 0.7357], ["O", 0.9799, 0.0288, 0.8512], ["O", 0.5597, 0.8378, 0.413], ["O", 0.5243, 0.6283, 0.3909], ["Ti", 0.5791, 0.9776, 0.4621], ["Ti", 0.9048, 0.7079, 0.9475], ["Ti", 0.7349, 0.0611, 0.6432], ["O", 0.2789, 0.5632, 0.9999], ["Ti", 0.6469, 0.9022, 0.8908], ["O", 0.4553, 0.0888, 0.1216], ["O", 0.0515, 0.839, 0.2282], ["Ti", 0.8778, 0.227, 0.518], ["Ti", 0.1132, 0.2782, 0.1448], ["O", 0.6205, 0.2406, 0.136], ["Si", 0.42, 0.0106, 0.017], ["O", 0.3709, 0.1582, 0.3368], ["O", 0.8514, 0.7738, 0.088], ["O", 0.5941, 0.0162, 0.6225], ["Si", 0.2604, 0.4926, 0.446], ["Si", 0.3378, 0.8364, 0.164], ["Si", 0.8496, 0.9843, 0.3975], ["O", 0.0532, 0.3975, 0.2216], ["O", 0.2965, 0.3485, 0.8913], ["O", 0.1438, 0.1558, 0.2309], ["Si", 0.2323, 0.7327, 0.507], ["O", 0.2291, 0.8006, 0.8515], ["O", 0.4768, 0.3968, 0.0557], ["O", 0.0468, 0.74, 0.0136], ["Si", 0.0936, 0.5167, 0.2765], ["O", 0.0417, 0.2225, 0.0219], ["O", 0.8259, 0.2139, 0.8972], ["O", 0.4718, 0.2264, 0.5368], ["Ti", 0.5284, 0.168, 0.2404], ["O", 0.9799, 0.6221, 0.8348], ["Si", 0.0966, 0.7415, 0.1395], ["O", 0.8859, 0.0305, 0.0637], ["O", 0.4134, 0.1367, 0.7548], ["Si", 0.4643, 0.7496, 0.3726], ["O", 0.2483, 0.339, 0.1179], ["O", 0.1406, 0.9822, 0.387], ["O", 0.8585, 0.2077, 0.6785], ["Ti", 0.1821, 0.2701, 0.5875], ["Ti", 0.8079, 0.9114, 0.1241], ["Si", 0.1987, 0.3469, 0.7986], ["Si", 0.9295, 0.921, 0.7808], ["O", 0.3072, 0.0622, 0.9549], ["O", 0.221, 0.7941, 0.626], ["O", 0.0137, 0.5116, 0.6406], ["Ti", 0.278, 0.0991, 0.8094], ["O", 0.1735, 0.3876, 0.4742], ["Si", 0.727, 0.4897, 0.8903], ["Ti", 0.0084, 0.4359, 0.509], ["O", 0.8541, 0.9653, 0.6765], ["O", 0.0707, 0.6184, 0.1921], ["O", 0.6205, 0.5484, 0.8269], ["O", 0.0323, 0.2733, 0.5667], ["O", 0.9455, 0.8888, 0.4214], ["O", 0.5613, 0.2919, 0.3387], ["O", 0.2246, 0.5981, 0.5247], ["O", 0.0391, 0.8524, 0.7359], ["Ti", 0.5159, 0.5443, 0.5177], ["Si", 0.547, 0.6529, 0.7785], ["O", 0.5131, 0.9983, 0.9124], ["O", 0.173, 0.2129, 0.7648], ["O", 0.2286, 0.5174, 0.3141], ["O", 0.2908, 0.9513, 0.2223], ["O", 0.4022, 0.8789, 0.0517], ["O", 0.0824, 0.4123, 0.8281], ["O", 0.55, 0.2292, 0.9282], ["Si", 0.3877, 0.1397, 0.4756], ["Ti", 0.5565, 0.1318, 0.8147], ["O", 0.2582, 0.1567, 0.5195], ["O", 0.6778, 0.9073, 0.0373], ["O", 0.5898, 0.0655, 0.3312], ["O", 0.4261, 0.7699, 0.2436], ["O", 0.189, 0.5878, 0.771], ["O", 0.7453, 0.9767, 0.4878], ["O", 0.8019, 0.9569, 0.2726], ["Ti", 0.2767, 0.6559, 0.8739], ["O", 0.0211, 0.5327, 0.3923], ["O", 0.8728, 0.3702, 0.4692], ["Si", 0.1752, 0.8552, 0.7383], ["O", 0.6928, 0.025, 0.8094], ["Ti", 0.5999, 0.2905, 0.4806], ["O", 0.4252, 0.0103, 0.4847], ["O", 0.72, 0.194, 0.5178], ["O", 0.354, 0.7604, 0.4523], ["O", 0.4207, 0.6469, 0.8309], ["O", 0.8009, 0.5881, 0.9478], ["Ti", 0.331, 0.4217, 0.0219], ["Si", 0.0664, 0.8687, 0.3625], ["Ti", 0.9357, 0.1266, 0.9598], ["Si", 0.0596, 0.5377, 0.7685], ["O", 0.7872, 0.4061, 0.7944], ["Si", 0.5864, 0.3176, 0.0295], ["O", 0.6196, 0.4362, 0.5277], ["O", 0.1322, 0.7649, 0.4206], ["O", 0.9061, 0.1094, 0.4209], ["O", 0.2329, 0.758, 0.131], ["O", 0.247, 0.3804, 0.6745], ["O", 0.2226, 0.9837, 0.733], ["Si", 0.7856, 0.2697, 0.7793], ["O", 0.602, 0.7739, 0.8166], ["Ti", 0.2372, 0.0647, 0.304], ["O", 0.3884, 0.4631, 0.478], ["O", 0.5307, 0.6336, 0.6426]]}, "structure_after_r2scan": {"lattice_angstrom": [[12.111, 0.019, -0.316], [0.019, 11.791, -0.303], [-0.316, -0.303, 11.83]], "sites_fractional": [["O", 0.8693, 0.8247, 0.8519], ["O", 0.68, 0.4104, 0.9971], ["O", 0.6758, 0.2007, 0.7392], ["O", 0.9872, 0.0198, 0.862], ["O", 0.558, 0.8326, 0.4124], ["O", 0.5011, 0.6246, 0.3923], ["Ti", 0.5837, 0.9774, 0.4496], ["Ti", 0.9042, 0.7033, 0.9418], ["Ti", 0.7333, 0.0561, 0.6436], ["O", 0.2732, 0.5584, 0.001], ["Ti", 0.6221, 0.8989, 0.8958], ["O", 0.4546, 0.0963, 0.1195], ["O", 0.0522, 0.8437, 0.2297], ["Ti", 0.8803, 0.228, 0.5287], ["Ti", 0.1275, 0.2768, 0.1472], ["O", 0.6156, 0.2515, 0.141], ["Si", 0.4099, 0.0152, 0.016], ["O", 0.3879, 0.1725, 0.3305], ["O", 0.8563, 0.7785, 0.0821], ["O", 0.598, 0.0099, 0.6128], ["Si", 0.2594, 0.4889, 0.4404], ["Si", 0.3307, 0.8467, 0.1669], ["Si", 0.8506, 0.9817, 0.4002], ["O", 0.0545, 0.3997, 0.2029], ["O", 0.2921, 0.3346, 0.888], ["O", 0.1532, 0.1701, 0.2522], ["Si", 0.2368, 0.7368, 0.5066], ["O", 0.2273, 0.8044, 0.8577], ["O", 0.4746, 0.4007, 0.0494], ["O", 0.0455, 0.7356, 0.0117], ["Si", 0.0911, 0.5185, 0.27], ["O", 0.056, 0.2091, 0.0257], ["O", 0.8345, 0.2107, 0.9045], ["O", 0.487, 0.2355, 0.5437], ["Ti", 0.531, 0.1731, 0.2418], ["O", 0.972, 0.6061, 0.8333], ["Si", 0.0953, 0.7442, 0.14], ["O", 0.8849, 0.032, 0.0688], ["O", 0.4178, 0.1314, 0.7507], ["Si", 0.4542, 0.7512, 0.3737], ["O", 0.2583, 0.3362, 0.1182], ["O", 0.1411, 0.9884, 0.3922], ["O", 0.8735, 0.224, 0.6882], ["Ti", 0.187, 0.27, 0.5726], ["Ti", 0.8081, 0.9132, 0.1215], ["Si", 0.1987, 0.3424, 0.7881], ["Si", 0.9369, 0.9142, 0.7806], ["O", 0.3028, 0.0731, 0.9518], ["O", 0.2286, 0.7906, 0.632], ["O", 0.0177, 0.511, 0.6316], ["Ti", 0.2838, 0.106, 0.8041], ["O", 0.1712, 0.3883, 0.4665], ["Si", 0.7155, 0.4898, 0.8959], ["Ti", 0.0086, 0.4327, 0.498], ["O", 0.8536, 0.9689, 0.6863], ["O", 0.0713, 0.6237, 0.1929], ["O", 0.6049, 0.5382, 0.8294], ["O", 0.0395, 0.2718, 0.5545], ["O", 0.9502, 0.8912, 0.4227], ["O", 0.5764, 0.2941, 0.3493], ["O", 0.2371, 0.6012, 0.5187], ["O", 0.0443, 0.8529, 0.7266], ["Ti", 0.5035, 0.5396, 0.5163], ["Si", 0.5291, 0.6415, 0.7847], ["O", 0.4994, 0.9978, 0.9139], ["O", 0.1769, 0.2091, 0.7405], ["O", 0.2237, 0.514, 0.3098], ["O", 0.29, 0.963, 0.2312], ["O", 0.3884, 0.8867, 0.0544], ["O", 0.0853, 0.4069, 0.8169], ["O", 0.559, 0.2314, 0.9254], ["Si", 0.4056, 0.1535, 0.4672], ["Ti", 0.5593, 0.1259, 0.8147], ["O", 0.2727, 0.1631, 0.4956], ["O", 0.6743, 0.9068, 0.0378], ["O", 0.5937, 0.063, 0.3225], ["O", 0.4176, 0.7755, 0.2437], ["O", 0.1808, 0.5905, 0.7749], ["O", 0.7484, 0.9737, 0.4853], ["O", 0.8017, 0.9531, 0.2727], ["Ti", 0.2705, 0.6574, 0.8826], ["O", 0.0195, 0.5275, 0.383], ["O", 0.8712, 0.3671, 0.4722], ["Si", 0.178, 0.8548, 0.7406], ["O", 0.6771, 0.0087, 0.8139], ["Ti", 0.6134, 0.2966, 0.492], ["O", 0.4357, 0.021, 0.4703], ["O", 0.7259, 0.1922, 0.5291], ["O", 0.35, 0.7748, 0.4522], ["O", 0.4096, 0.6391, 0.8408], ["O", 0.7915, 0.5939, 0.9439], ["Ti", 0.3288, 0.4184, 0.0206], ["Si", 0.068, 0.8735, 0.3662], ["Ti", 0.9406, 0.1201, 0.9684], ["Si", 0.0577, 0.5328, 0.7653], ["O", 0.775, 0.401, 0.8051], ["Si", 0.586, 0.3245, 0.0331], ["O", 0.6186, 0.4468, 0.5366], ["O", 0.1329, 0.7693, 0.4236], ["O", 0.9032, 0.1083, 0.4279], ["O", 0.2275, 0.7655, 0.1308], ["O", 0.2472, 0.3817, 0.6702], ["O", 0.2249, 0.9835, 0.7356], ["Si", 0.7926, 0.2657, 0.7878], ["O", 0.5862, 0.7636, 0.8217], ["Ti", 0.2397, 0.0738, 0.3242], ["O", 0.3833, 0.448, 0.4713], ["O", 0.5038, 0.6253, 0.648]]}, "run_times": ["r²SCAN and HSE06 on the channel's crystal in our DFT code (8 atoms): 26 s on 16 vCPUs (Intel Xeon).", "melt, quench and vibrations of the glass with PET-MAD, 6 runs (108 atoms): 1,523 to 1,794 s each on 4 vCPUs (AMD EPYC).", "r²SCAN relaxation of the glass in our DFT code, 6 runs (108 atoms): 120 to 545 s each on 16 vCPUs (AMD EPYC, Intel Xeon).", "levels of the glass in our DFT code, once with HSE06 and twice with dielectric-dependent PBE0, 6 runs (108 atoms): 301 to 599 s each on 16 vCPUs (AMD EPYC, Intel Xeon).", "melt and quench of the insulator on the channel with PET-MAD, 10 runs (224 atoms): 562 to 3,390 s each on 16 vCPUs (AMD EPYC, Intel Xeon).", "r²SCAN relaxation of the stack in our DFT code, 10 runs (224 atoms): 168 to 427 s each on 16 vCPUs (AMD EPYC, Intel Xeon)."]}